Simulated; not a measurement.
{"fragment": "CH3CH2CH2", "formula": "C3H7", "face": "Al₃Ti(110)", "about": "Part of a network of reactions for the thermal atomic layer deposition of Al3Ti on itself. The slab was cut from the crystal at rev-vdW-DF2's lattice (a = 3.833, c = 8.610 Å), and is 8.1 Å thick, with its lowest 57% of atoms held and Al outermost. In rev-vdW-DF2 it had the lowest surface energy of 23 endings of 9 low-index faces that aren't polar, each in its smallest cell, at chemical potentials midway between those of the film's equilibria with its two neighbouring solids. In rev-vdW-DF2's tests of this slab with Cl, CO and an adatom, a finer k-mesh than the energies' moved an energy of adsorption by up to 0.03 eV (1.9%), a wider cell (where the site was the same) by 0.007 eV (0.5%), and more held layers by 0.07 eV (4.5%), where the percentages are of those energies' mean size.", "method": "Plane-wave PAW DFT. rev-vdW-DF2 made the structures and vibrations, from starts that learned potentials proposed, and r²SCAN+rVV10, optB88-vdW and RPBE are single points on those structures. optB88-vdW is close kin to rev-vdW-DF2, so their agreement shows little, and RPBE has no dispersion, so it binds large fragments too weakly. A star marks what is adsorbed. Each fragment is alone in its cell on a clean face, where a film that grows is crowded and rough. Energies are electronic, with no zero-point energy unless they say so. The slab is Al66Ti18, with its lowest 48 atoms held, in a cell of 1.40 nm² by 25 Å, with a dipole correction. Its k-mesh is 2×2 shifted for structures and 3×3 shifted for energies, which are extrapolated from a Gaussian smearing of 0.2 eV. Each energy had a search for lower electronic states. rev-vdW-DF2's also tested for a magnet, and the other methods have spin only where it found one. Free molecules and solids were relaxed in rev-vdW-DF2 too, in cells and meshes of their own, and each method has one cutoff for them and the slab. Atoms count as bonded within 1.22 times the sum of their covalent radii plus 0.1 Å, and hollows of different stacking aren't told apart. Wavenumbers are with the slab held still, so by the reduced mass the stretch of a bond to one of its atoms is too low, by up to about half where that atom is much the lighter.", "search": "The learned potential PET-MAD relaxed 112 starts, which were made by docking it at random sites. It then tried 64 changes to the lowest. Another learned potential relaxed 144 more starts. DFT relaxed 5 of the proposed structures.", "known_errors": ["Against 9 binding energies of H, O and small molecules on Ru, Rh and Ir, derived from measurements, the mean absolute error was 0.33 eV (29% of the mean size) in rev-vdW-DF2, 0.49 (43%) in r²SCAN+rVV10, 0.33 (29%) in optB88-vdW and 0.29 (25%) in RPBE. In rev-vdW-DF2, all of them were too strong. RPBE's error is mostly that of NH₃ and two alkanes, which it binds too weakly or not at all. In rev-vdW-DF2, 7 differences between them of over 0.2 eV (0.61 on average) were 25% off, and 100% had the right sign. So rev-vdW-DF2 missed our pass mark (0.2 eV and 25%, with differences under 50% off and 85% right in sign). Trends between faces are barely tested. No measured case had a halogen, a precursor or a large ligand, or was on Mo or a compound.", "A random 75 early fragments were searched again, about three times as hard and from another seed. In rev-vdW-DF2 that found a state over 0.1 eV lower (3% of a mean formation energy) in 6 of them, by at most 0.8 eV. The larger ones among them had had about 50 to 65 starts on PET-MAD, where later ones have 112."], "formation_energy_eV": {"reaction": "3 CH4(g) → CH3CH2CH2* + 2.5 H2(g)", "rev-vdW-DF2": 1.75, "r²SCAN+rVV10": 2.01, "optB88-vdW": 1.67, "RPBE": 2.53, "range": "0.86 eV, 43% of their mean size (0.34 eV without RPBE)", "signs": "agree"}, "in_rev-vdW-DF2": {"bonded": "C to 1 Al", "bonds_to_the_slab_Å": {"C1–Al(s)": [2.03]}, "own_bonds_Å": {"C1–C4": 1.53, "C4–C7": 1.53}, "bader_charge_e": -0.71, "bader_charges_e": {"C1": -0.62, "C4": 0.06, "C7": 0.02}, "work_function_eV": {"clean": 4.3, "with_it": 4.34}, "largest_move_of_a_slab_atom_Å": 0.3, "poses_and_their_eV_above_it_on_the_structures_mesh": [["C to 1 Al", 0.0], ["C to 1 Al", 0.04]], "structure_Å": "C1 0.00 0.00 2.31; H2 0.93 0.44 2.71; H3 -0.78 0.77 2.45; C4 -0.35 -1.27 3.09; H5 -0.67 -1.01 4.12; H6 -1.22 -1.78 2.62; C7 0.82 -2.25 3.17; H8 1.15 -2.55 2.17; H9 0.55 -3.17 3.72; H10 1.68 -1.79 3.68; Al(s) 0.17 -0.19 0.30"}, "run_times": ["a search for a fragment's poses with the learned potential PET-MAD (94 atoms): 423 s on 16 vCPUs (AMD EPYC).", "relaxations with a learned potential, and not DFT (94 atoms): 18 s on one shared H100.", "rev-vdW-DF2 relaxation of a slab, 6 runs (84 to 94 atoms): 22 to 163 s each on 16 vCPUs (AMD EPYC, Intel Xeon).", "rev-vdW-DF2 single point on a slab, with a search for lower electronic states, 3 runs (84 to 94 atoms): 16 to 233 s each on 16 vCPUs (AMD EPYC).", "r²SCAN+rVV10 single point on a slab, with a search for lower electronic states, 2 runs (84 to 94 atoms): 87 to 106 s each on 16 vCPUs (AMD EPYC).", "optB88-vdW single point on a slab, with a search for lower electronic states, 2 runs (84 to 94 atoms): 23 to 113 s each on 16 vCPUs (AMD EPYC, Intel Xeon).", "RPBE single point on a slab, with a search for lower electronic states, 2 runs (84 to 94 atoms): 21 to 141 s each on 16 vCPUs (AMD EPYC, Intel Xeon).", "rev-vdW-DF2 force constants of an adsorbate by finite differences in the DFT code, 2 runs (94 atoms): 339 to 1,038 s each on 16 vCPUs (AMD EPYC, Intel Xeon)."]}